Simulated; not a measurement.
{"formula": "C2H3KN4O4", "space_group": "P2_1/c", "property": "orbital make-up of the electronic states", "method": {"name": "r²SCAN+rVV10, with Löwdin's projections of the states", "program": "our DFT code", "known_error": "In our tests on 61 crystals, our DFT code and VASP agreed within 0.05 eV on a centre and 1 point on a share nine times in ten, but another choice of orbitals often changes a share by 10 to 60% of itself, and typically moves a centre by 0.1 eV, or by 0.3 for an early metal's d and 0.7 for a metal's p."}, "notes": ["Our DFT code projects the states on free atoms' orbitals, made orthogonal by Löwdin's method, and our own script averages over energy, so counts and shares are approximate.", "A shell's centre is the mean energy of the middle 80% of its filled states, over all its element's atoms, and its marks are the means around their 10% and 90% points. Its count includes its share of the bonds, so a formally empty shell has one too.", "Energies are from the valence-band top, and states are counted down to −12 eV, or −17 for K 3p. A shell may have gaps between its marks, so its centre is a mean and needn't be a level. Weight in a distant band can pull a mark far out, and the centre too.", "The shares of the highest filled and the lowest empty state are means over any states that are degenerate with them. Those within 0.3 eV can differ, since a flatter band nearby can outweigh that state.", "The rest of the states lies in shells that aren't named, such as most elements' outer s, or in no orbital, as between the atoms. Most metals' empty p shells aren't projected on, so their neighbours' counts and shares take in part of that weight.", "The remaining notes are on the crystal's structure and ground state.", "The gap in r²SCAN+rVV10 is typically 20 to 30% too narrow, by our tests."], "caution": "Some of these results are doubtful; see the notes after them.", "structure": {"cell": {"a": 6.953, "b": 12.956, "c": 6.817, "beta": 104.86}, "sites": [["K", "4e", 0.2042, 0.1414, 0.4315], ["C", "4e", 0.1899, 0.6566, 0.4979], ["C", "4e", 0.3634, 0.6229, 0.4231], ["O", "4e", 0.1495, 0.5321, 0.1844], ["O", "4e", 0.2952, 0.1261, 0.0225], ["O", "4e", 0.4378, 0.2068, 0.8172], ["O", "4e", 0.461, 0.526, 0.1815], ["N", "4e", 0.0988, 0.7428, 0.4478], ["N", "4e", 0.1377, 0.5882, 0.6251], ["N", "4e", 0.3281, 0.5586, 0.257], ["N", "4e", 0.4494, 0.1515, 0.9721], ["H", "4e", 0.0001, 0.5932, 0.649], ["H", "4e", 0.1674, 0.7163, 0.8577], ["H", "4e", 0.2039, 0.5184, 0.6375]], "relaxed_in": "r²SCAN+rVV10", "starting_structure": "a measured one from the Crystallography Open Database"}, "values": {"filled_shells": {"K 3p": {"electrons_per_atom": 6.0, "centre_eV": -11.56, "lower_mark_eV": -11.7, "upper_mark_eV": -11.4}, "C 2p": {"electrons_per_atom": 2.2, "centre_eV": -5.23, "lower_mark_eV": -10.2, "upper_mark_eV": -0.5}, "O 2p": {"electrons_per_atom": 4.5, "centre_eV": -3.32, "lower_mark_eV": -8.3, "upper_mark_eV": -0.8}, "N 2p": {"electrons_per_atom": 3.0, "centre_eV": -5.3, "lower_mark_eV": -9.0, "upper_mark_eV": -0.3}, "H 1s": {"electrons_per_atom": 0.5, "centre_eV": -7.26, "lower_mark_eV": -10.3, "upper_mark_eV": -4.7}}, "shares_within_0.3_eV_of_the_valence_band_top_percent": {"N 2p": 68, "O 2p": 16, "C 2p": 13, "the rest": 3}, "shares_within_0.3_eV_of_the_conduction_band_bottom_percent": {"O 2p": 58, "N 2p": 39, "the rest": 3}, "shares_of_the_highest_filled_state_percent": {"N 2p": 81, "O 2p": 9, "C 2p": 7, "the rest": 2}, "shares_of_the_lowest_empty_state_percent": {"O 2p": 57, "N 2p": 39, "the rest": 4}}, "ground_state": {"method": "r²SCAN+rVV10", "program": "our DFT code", "energy_above_hull_meV_per_atom": 574, "magnetic_order": "none"}, "notes_on_the_results": {"notes": ["What a shell has below the lowest energy that is counted, as in the 2s bands of N, O and F, is left out, so its count can be short. That limit may run through a band here, so the marks and centres of C 2p and H 1s may depend on it.", "The highest energy at which K 3p holds most of the states is −11.43 eV, and the next band begins 0.45 eV above that.", "The remaining notes are on the crystal's structure and ground state.", "Its volume ends 5% smaller than in the measured structure from which it began."]}, "run_times": {"this_property": ["Our DFT code, r²SCAN+rVV10 single point with density of states (56 atoms, 48 k-points, 405-point k-mesh for the density of states): 1.9 min on 16 vCPUs (AMD EPYC)."]}}